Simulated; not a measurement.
{"formula": "SeF", "space_group": "P1", "property": "effective masses", "method": {"name": "r²SCAN+rVV10 without spin–orbit coupling or phonons, as the bare bands' conductivity masses, averaged over each edge's carriers at 300 K", "program": "The DFT code and BoltzTraP2 26.3.1", "known_error": "In our tests against HSE06 with spin–orbit coupling, r²SCAN's mean masses were 8% off for the electrons of 12 semiconductors and 13% off for the holes of nine, which were mostly too light."}, "notes": ["A carrier's mass is the harmonic mean over directions.", "The distance to the next band is the least at one k-point, among the states within 0.1 eV of the edge.", "Coordinates of k are in the reciprocal axes of the conventional cell.", "The remaining notes are on the crystal's structure and ground state.", "The gap of a halide in r²SCAN+rVV10 is typically 25 to 35% too narrow, by our tests."], "values": {"electron_mass_mₑ": 0.46, "electron_masses_by_direction_mₑ": {"at 3° from [110]": 0.18, "at 11° from [1−10]": 1.1, "at 11° from the normal to the ab plane": 11}, "electron_density_of_states_mass_mₑ": 1.3, "effective_density_of_conduction_states_at_300_K_per_cm3": 3.8e+19, "conduction_bottom_at": "zone-boundary point k = (0.5, 0, −0.5)", "distance_to_the_next_conduction_band_eV": 0.59, "hole_mass_mₑ": 2.2, "hole_masses_by_direction_mₑ": {"at 5° from the normal to the bc plane": 1.4, "at 4° from b": 1.6, "normal to the ab plane": 48}, "hole_density_of_states_mass_mₑ": 5.4, "effective_density_of_valence_states_at_300_K_per_cm3": 3.1e+20, "valence_top_at": "near k = (0.26, −0.61, 0.32)", "distance_to_the_next_valence_band_eV": 0.45}, "structure": {"cell": {"a": 4.804, "b": 5.07, "c": 7.655, "alpha": 99.57, "beta": 88.65, "gamma": 112.57}, "sites": [["Se", "1a", 0, 0, 0], ["Se", "1a", 0.1944, 0.5827, 0.5298], ["Se", "1a", 0.4647, 0.389, 0.3238], ["Se", "1a", 0.7128, 0.2199, 0.511], ["F", "1a", 0.3394, 0.1681, 0.8889], ["F", "1a", 0.6199, 0.874, 0.0803], ["F", "1a", 0.8264, 0.8786, 0.7907], ["F", "1a", 0.975, 0.3341, 0.0314]], "relaxed_in": "r²SCAN+rVV10", "starting_structure": "a calculated one from the Alexandria database"}, "ground_state": {"method": "r²SCAN+rVV10", "program": "dft", "energy_above_hull_meV_per_atom": 52, "magnetic_order": "none"}, "notes_on_the_results": {"notes": ["The remaining notes are on the crystal's structure and ground state.", "Another structure of this formula, one from Alexandria in space group P1 too but with its atoms arranged differently, lies 19 meV per atom below the crystal."]}, "run_times": {"this_property": ["r²SCAN+rVV10 single point with band energies, 5 runs (8 atoms, 75 k-points): from 11 s (bands at 269 k-points) to 17 s (bands at 170 k-points) on 16 vCPUs, summing to 66 s.", "r²SCAN+rVV10 single point with band energies (8 atoms, 75 k-points, bands at 1 k-point): 11 s on 4 vCPUs (AMD EPYC).", "BoltzTraP2, band interpolation and Boltzmann transport (8 atoms, 3 bands, 687 irreducible k-points): 12 s on 4 vCPUs (AMD EPYC).", "Together these used 19 vCPU-minutes."]}}